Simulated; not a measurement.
{"formula": "CaMgSi2O6", "space_group": "C2/c", "property": "the volume at which its energy is least, and the bulk modulus", "method": {"name": "AFQMC on the volume, starting from the crystal as relaxed in r²SCAN", "program": "Our DFT code; VASP 6.6.1", "by_quantity": ["bulk modulus: AFQMC, under hydrostatic pressure; in a supercell of 20 atoms, carried to the infinite crystal by the RPA", "volume: AFQMC; in a supercell of 20 atoms, carried to the infinite crystal by the RPA"], "in_general": "Auxiliary-field quantum Monte Carlo (AFQMC), without a constraint, in a supercell of up to 168 electrons, carried to the infinite crystal by Hartree–Fock and the random-phase approximation (RPA). It takes three volumes, without vibrations. For twelve simple crystals its volumes lay 0.9% above the measurements in Goldzak et al. (2022) on average, and r²SCAN's 1.2%. Its bulk moduli missed by 2% (at most 8%), and r²SCAN's by 3%. Our DFT code does the random walk, with harder atomic datasets than a ground state's, at their own cutoff. VASP gives Hartree–Fock and the RPA. Our own scripts choose the supercells, extrapolate in the basis and the k-mesh, and add the parts.", "caveats": ["Our DFT code calculated the energy by auxiliary-field quantum Monte Carlo (AFQMC) at 9.94, 10.99 and 12.14 Å³ per atom, in a supercell of 20 atoms at one k-point, with a basis made from PBEsol's orbitals. VASP carried it to the infinite crystal by the random-phase approximation (RPA) on Hartree–Fock orbitals. The cell's shape changes as it does under a slight pressure in r²SCAN. At each volume, r²SCAN relaxed the atoms.", "The errors are judged from the walk's noise, and from our tests on other crystals against measurements and in larger supercells."]}, "notes": ["Our DFT code calculated the energy by auxiliary-field quantum Monte Carlo (AFQMC) at 9.94, 10.99 and 12.14 Å³ per atom, in a supercell of 20 atoms at one k-point, with a basis made from PBEsol's orbitals. VASP carried it to the infinite crystal by the random-phase approximation (RPA) on Hartree–Fock orbitals. The cell's shape changes as it does under a slight pressure in r²SCAN. At each volume, r²SCAN relaxed the atoms.", "The errors are judged from the walk's noise, and from our tests on other crystals against measurements and in larger supercells. The curve's shape is r²SCAN's: the volume takes only its slope from AFQMC, and the bulk modulus its curvature too."], "values": {"volume_by_AFQMC_in_Å³_per_atom": 10.97, "correction_by_AFQMC_to_the_volume_in_%": -0.2, "bulk_modulus_by_AFQMC_in_GPa": 112}, "structure": {"cell": {"a": 9.759, "b": 8.907, "c": 5.26, "beta": 105.99}, "sites": [["Ca", "4e", 0, 0.1993, 0.25], ["Mg", "4e", 0, 0.5913, 0.25], ["Si", "8f", 0.2136, 0.0935, 0.7691], ["O", "8f", 0.1156, 0.4123, 0.1425], ["O", "8f", 0.1382, 0.2505, 0.6799], ["O", "8f", 0.1494, 0.0174, 0.0028]], "relaxed_in": "r²SCAN", "starting_structure": "a measured one from the Crystallography Open Database"}, "notes_on_the_results": {"notes": ["Volume by AFQMC: 10.97 ± 0.12 Å³ per atom, with the atoms at rest, which is 0.2% smaller than r²SCAN's 10.99. The difference is no more than the error, so it doesn't settle which volume is the larger.", "Bulk modulus by AFQMC: 112 ± 9 GPa, at that volume. On the same path r²SCAN gives 111 GPa, at its own volume.", "From the smallest volume to the largest, AFQMC's energy changes by −7 meV per atom, and r²SCAN's by −10. Of AFQMC's, Hartree–Fock gives −32, the RPA's correlation 41 and the walk −16.", "Found in the same way, and set against r²SCAN's, the volume with Hartree–Fock alone is about 2% larger, and with the RPA on Hartree–Fock orbitals it is about 1% smaller."], "on_the_method": {"uncertainty_of_the_calculation": {"bulk modulus": "9 GPa", "volume": "0.12 Å³ per atom"}}}, "run_times": {"this_calculation": ["Our DFT code, PBEsol ground state (20 atoms, 12 k-points): 4 s on 4 vCPUs (AMD EPYC).", "Our DFT code, r²SCAN relaxation in a fixed cell, 7 runs (20 atoms, 168 k-points): from 12 s (2 steps) to 72 s (7 steps) on 16 vCPUs (AMD EPYC), summing to 4.7 min.", "Our DFT code, free-projection AFQMC energy with its PBEsol orbitals, 3 runs (20 atoms, 1 k-point, 108 correlated electrons, 351 orbitals): from 27 min (statistical error of 0.6 meV per atom) to 51 min (statistical error of 0.5 meV per atom) on 32 vCPUs (AMD EPYC), summing to 1.8 h."]}}